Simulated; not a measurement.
{"formula": "Fr2ZnSe2", "space_group": "Ibam", "property": "orbital make-up of the electronic states", "method": {"name": "r²SCAN+rVV10, with Löwdin's projections of the states", "program": "our DFT code", "known_error": "In our tests on 61 crystals, our DFT code and VASP agreed within 0.05 eV on a centre and 1 point on a share nine times in ten, but another choice of orbitals often changes a share by 10 to 60% of itself, and typically moves a centre by 0.1 eV, or by 0.3 for an early metal's d and 0.7 for a metal's p."}, "notes": ["Our DFT code projects the states on free atoms' orbitals, made orthogonal by Löwdin's method, and our own script averages over energy, so counts and shares are approximate.", "A shell's centre is the mean energy of the middle 80% of its filled states, over all its element's atoms, and its marks are the means around their 10% and 90% points. Its count includes its share of the bonds, so a formally empty shell has one too.", "In our tests against measurement (in arXiv:1505.05245 and arXiv:2007.11150), r²SCAN put the d states of Zn and Cd 1.6 to 3.2 eV too high.", "Energies are from the valence-band top, and states are counted down to −17 eV. A shell may have gaps between its marks, so its centre is a mean and needn't be a level. Weight in a distant band can pull a mark far out, and the centre too.", "The shares of the highest filled and the lowest empty state are means over any states that are degenerate with them. Those within 0.3 eV can differ, since a flatter band nearby can outweigh that state.", "These states are calculated without spin–orbit coupling, which would split Se 4p.", "The remaining notes are on the crystal's structure and ground state.", "Nearly all the compounds of Fr from which the hull is built are copies of like elements' compounds, so a missing competing phase is likelier than usual.", "The gap in r²SCAN+rVV10 is typically 20 to 30% too narrow, by our tests."], "caution": "Some of these results are doubtful; see the notes after them.", "structure": {"cell": {"a": 7.497, "b": 14.561, "c": 6.671}, "sites": [["Fr", "8j", 0.1693, 0.351, 0], ["Zn", "4a", 0, 0, 0.25], ["Se", "8j", 0.1721, 0.0929, 0]], "relaxed_in": "r²SCAN+rVV10", "starting_structure": "a guess, made by putting other elements into another crystal's structure, with its cell estimated from like compounds, by learned potentials and a fit to DFT's volumes"}, "values": {"filled_shells": {"Zn 3d": {"electrons_per_atom": 10.0, "centre_eV": -5.89, "lower_mark_eV": -6.0, "upper_mark_eV": -5.8}, "Se 4p": {"electrons_per_atom": 5.3, "centre_eV": -1.18, "lower_mark_eV": -3.8, "upper_mark_eV": -0.2}}, "shares_within_0.3_eV_of_the_valence_band_top_percent": {"Se 4p": 92, "Zn 3d": 3, "the rest": 6}, "shares_within_0.3_eV_of_the_conduction_band_bottom_percent": {"Se 4p": 5, "the rest": 95}, "shares_of_the_highest_filled_state_percent": {"Se 4p": 93, "Zn 3d": 3, "the rest": 4}, "shares_of_the_lowest_empty_state_percent": {"Se 4p": 1, "the rest": 99}}, "ground_state": {"method": "r²SCAN+rVV10", "program": "our DFT code", "energy_above_hull_meV_per_atom": 0, "magnetic_order": "none"}, "notes_on_the_results": {"notes": ["The rest of the states lies in shells that aren't named, such as most elements' outer s, or in no orbital, as between the atoms. At the conduction-band bottom it is so large that the named shells are a poor description. Most metals' empty p shells aren't projected on, so their neighbours' counts and shares take in part of that weight."]}, "run_times": {"this_property": ["Our DFT code, r²SCAN+rVV10 single point with density of states (10 atoms, 4×4×4 k-mesh, 9×9×9 k-mesh for the density of states): 22 s on 16 vCPUs (AMD EPYC)."]}}